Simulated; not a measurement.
{"formula": "BaCe2O4", "space_group": "Pnma", "property": "lattice thermal conductivity", "of": {"temperature_K": 600}, "method": {"name": "the phonons' Boltzmann equation with three-phonon, four-phonon and isotope scattering but none by spins, and wave-like tunnelling between branches, on forces from r²SCAN+U", "program": "The DFT code, phono3py 4.13 and FourPhonon 1.3, with our own scripts for the force constants", "known_error": "In our tests near 300 K, some in PBEsol, crystals that were too anharmonic for this method or had imaginary modes came out at 0.3 to 4 times the measured value."}, "notes": ["The crystal is taken as perfectly ordered, and any mixing of its elements on one kind of site, as in a solid solution, would usually lower the conductivity, and greatly if their masses differ widely.", "The forces are those of the ferromagnetic state that was calculated, at 0 K. Heat that the spins carry is left out, and so is their scattering of phonons. That scattering would lower the lattice's part, above all where the spins are disordered. In our test at 300 K, MnF₂, MnO and MnTe, and NiO and Fe₂O₃ with a U, came out at 0.7 to 1.4 times their measured conductivities, but Cr₂O₃ at 3.4 times.", "An element's sites are numbered in the order in which the structure lists them.", "Wavevectors q are in the reciprocal axes of the conventional cell.", "The remaining notes are on the crystal's structure and ground state.", "In our tests on UO₂, CeO₂ and CeF₃, the gap in r²SCAN+U was about 1 to 3 eV too narrow (against the measured gaps in Chen and Kaltsoyannis, J. Phys. Chem. C 126, 11426, 2022; Lukens et al., Chemical Science, 2023; and Itoh et al., Journal of Luminescence, 2009).", "r²SCAN+U can choose the wrong magnetic order, or give one to a crystal that really has none."], "caution": "Some of these results are doubtful; see the notes after them.", "structure": {"cell": {"a": 10.675, "b": 3.645, "c": 12.57}, "sites": [["Ba", "4c", 0.249, 0.25, 0.1472], ["Ce", "4c", 0.0766, 0.25, 0.8878], ["Ce", "4c", 0.0795, 0.25, 0.3874], ["O", "4c", 0.0706, 0.25, 0.5765], ["O", "4c", 0.2878, 0.25, 0.8256], ["O", "4c", 0.3768, 0.25, 0.5181], ["O", "4c", 0.4857, 0.25, 0.2834]], "relaxed_in": "r²SCAN+U (U = 1 eV on Ce)", "starting_structure": "a calculated one from the Materials Project"}, "values": {"conductivity_W_per_m_K": null}, "ground_state": {"method": "r²SCAN+U", "program": "dft", "energy_above_hull_meV_per_atom": 0, "magnetic_order": "ferromagnetic", "kind_of_order_is_decided_in_this_method": false}, "notes_on_the_results": {"notes": ["The conductivity isn't settled, since at 600 K the calculated widths of its phonons are on average 8.6% of their frequencies, and we trust this perturbation theory only up to 8%. The fitted force constants give no imaginary phonon.", "The solution itself came to 1.47 W/(m K), as a mean over directions. That and the figures below may be far off, and count as no values. In our tests, crystals that were too anharmonic mostly came out at 0.4 to 0.9 times their measured conductivities, but CuI at 4 times. The force constants were fitted to the forces in 50 randomly displaced supercells, with Born charges found by perturbation theory with PBEsol+U, on the crystal as relaxed in that, with a U of 4 eV on Ce.", "By direction, the solution came to 1.19 W/(m K) along a, 2.10 along b and 1.13 along c.", "The heat capacity is 2.30 MJ/(m³ K). In displacements as large as classical thermal motion's, the cubic forces are 23% of the harmonic ones. The strongest bonds set that figure, which says little of a loosely held atom. Over all the modes, most of which carry little heat, the phonons' widths are on average 8.6% of their frequencies. Four-phonon collisions make 18% of the scattering of those that carry the heat.", "Half of the heat is carried by phonons below 49 cm⁻¹, and nine tenths below 134, in a spectrum that reaches 536. Half is carried by free paths of over 8.0 nm, in modes that hold 0.93% of the heat capacity. Half is carried by phonons that are faster than 2.3 km/s, and half by those that live longer than 3.0 ps. These medians follow whichever modes still carry the heat, so more scattering can raise them.", "By frequency, in steps of 50 cm⁻¹ from zero, the shares of the heat are 51, 29, 12, 3, 1 and 1%, with 4% above 300. By branch, counted from the lowest at each wavevector, the first 6 carry 19, 22, 12, 3, 2 and 2%, and the other 78 together 39%.", "These are the 8 modes with the largest shares of the heat on this mesh of 195 wavevectors, each with its number of equivalent wavevectors, its frequency, speed and lifetime, and their joint share: branch 3 at q = (0, 1/13, 0), ×2, 39 cm⁻¹, 5.3 km/s, 10 ps, 4.4%; branch 2 at q = (1/5, 1/13, 1/3), ×8, 35 cm⁻¹, 2.6 km/s, 9.8 ps, 3.5%; branch 3 at q = (1/5, 1/13, 0), ×4, 46 cm⁻¹, 4.8 km/s, 5.6 ps, 3.3%; branch 2 at q = (0, 1/13, 1/3), ×4, 31 cm⁻¹, 2.5 km/s, 15 ps, 3.0%; branch 1 at q = (0, 0, 1/3), ×2, 23 cm⁻¹, 2.5 km/s, 20 ps, 2.5%; branch 1 at q = (1/5, 1/13, 0), ×4, 24 cm⁻¹, 2.6 km/s, 12 ps, 2.2%; branch 3 at q = (1/5, 0, 0), ×2, 27 cm⁻¹, 4.3 km/s, 9.2 ps, 2.2%; branch 2 at q = (0, 1/13, 0), ×2, 19 cm⁻¹, 2.6 km/s, 19 ps, 2.0%. The modes nearest Γ also stand for the longer waves that the mesh misses, so their shares, and those of the lowest frequencies, depend on the mesh. The four-phonon rates are sampled at random, so the lifetime and share of a mode that is scattered mostly that way can be far off.", "It would be 17% higher without four-phonon scattering, the same with one isotope of each element, and the same by relaxation times, which treat every collision as resisting the flow. Tunnelling between modes gives 34% of it, or 0.50 W/(m K), which is left out of the shares of the heat above. Our own correction for the longest sound waves, which phono3py's mesh samples poorly, gives 10% of the conductivity. In grains of 100 nm, whose walls scatter every phonon, it is 1.33 W/(m K), or 90% as much. That includes 0.50 W/(m K) of tunnelling, which was calculated again with the walls' scattering added to the modes' widths. Of the heat in those grains, tunnelling aside, half is carried below 56 cm⁻¹ and nine tenths below 152, and the lowest three branches carry 46%. With tunnelling, the conductivity within such a grain is 1.07 W/(m K) along a, 1.91 along b and 1.02 along c. Tunnelling isn't calculated again for the mean values without four-phonon scattering and with one isotope of each element, but is held at 0.50 W/(m K).", "By the fitted force constants, the lowest optical mode at Γ is 47 cm⁻¹, moving the atoms mostly along b, with 56% of its kinetic energy on Ba and 39% on Ce (39% on Ce2); and the lowest mode of the waves that double the cell, at q = (0, 0, 1/2), is 33 cm⁻¹, moving the atoms mostly along b, with 49% of its kinetic energy on Ce (27% on Ce2 and 22% on Ce1) and 41% on Ba. Under 40 cm⁻¹ the fit can be off by tens of cm⁻¹, and can hide a weak instability. A mode can be low because its atoms are heavy, so these shares needn't show which atom is held most loosely.", "At 600 K its phonons are strongly damped. Heat then also shifts their frequencies, which is left out, and can change the value by a third or more.", "A separate calculation of its harmonic spectrum, by frozen waves, found no imaginary mode at its own wavevectors.", "The remaining notes are on the crystal's structure and ground state.", "Learned potentials relaxed some other structures of this formula and put them higher, and DFT didn't calculate them, so one may still be lower.", "The magnetic order is undecided, since the lowest states are too close to rank with confidence.", "The gap depends on the order: in r²SCAN+U and on the same k-points, another state, with opposed spins and no net moment, has a gap that is 0.12 eV wider."]}, "run_times": {"this_property": ["Drawing of randomly displaced supercells: 2 s on 4 vCPUs (AMD EPYC).", "r²SCAN+U single point, 37 runs (spin-polarised): from 9.7 min (84 atoms, 2×2×2 k-mesh) to 57 min (140 atoms, 4 k-points) on 16 vCPUs, summing to 17 h.", "r²SCAN+U single point, 17 runs (spin-polarised): from 8.3 min (112 atoms, 2×2×2 k-mesh) to 2.2 h (140 atoms, 4 k-points) on 32 vCPUs, summing to 8.7 h.", "r²SCAN+U single point, with its SCF unconverged (140 atoms, 4 k-points, spin-polarised): 45 min on 16 vCPUs (AMD EPYC).", "PBEsol+U single point, 2 runs (28 atoms, 20 k-points, spin-polarised): 90 s to 5.5 min each on 4 vCPUs (AMD EPYC).", "PBEsol+U single point (28 atoms, 90 k-points, spin-polarised): 92 s on 16 vCPUs (AMD EPYC).", "PBEsol+U search for the lowest filling of the orbitals (28 atoms, 6 k-points, spin-polarised, light settings): 89 s on 4 vCPUs (AMD EPYC).", "PBEsol+U relaxation (28 atoms, 20 k-points, spin-polarised, 7 steps): 3.2 min on 16 vCPUs (AMD EPYC).", "PBEsol+U single point with band energies, 2 runs (28 atoms, 90 k-points, spin-polarised): 60 s (bands at 11 k-points) and 84 s (bands at 53 k-points) on 16 vCPUs (AMD EPYC).", "PBEsol+U DFPT permittivity and Born charges with their ground state (28 atoms, 40 k-points, 160-point k-mesh for the field's response in a reduced basis, spin-polarised): 9.5 min on 16 vCPUs (AMD EPYC).", "phono3py and FourPhonon, phonon Boltzmann transport with three-phonon scattering and randomly sampled four-phonon processes, after a fit of force constants to given forces (28 atoms, 195 three-phonon q-points): 7.2 min on 16 vCPUs (AMD EPYC).", "Together these used 565 vCPU-hours."]}}